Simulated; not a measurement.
{"formula": "Ti2Co21B6", "space_group": "Fm-3m", "property": "Bader charges", "method": {"name": "r²SCAN, with Bader's analysis of the density", "program": "our DFT code", "known_error": "In our tests on over 100 crystals, our DFT code's and VASP's mean charges of an element differed by 0.01 e in the median, and by about 0.3 e at most, in perchlorates, where our DFT code's match a calculation with all the electrons."}, "notes": ["Sites are numbered by element in the order of the structure's list, and are given only where an element's atoms differ by 0.05 e or more.", "A Bader charge is not an oxidation state: in a salt it's usually smaller, and in an alloy it also counts how the atoms share the space.", "Our own script averages the atoms' charges, and gives any maximum of the density on a bond between two like atoms of a non-metal or metalloid to those atoms.", "Electrons between the atoms, as in an electride, count as an atom's unless the density has a maximum there.", "The remaining notes are on the crystal's structure and ground state.", "r²SCAN puts the magnetic metals Cr, Fe and Co too low in energy beside many of their compounds, so one that has been made can seem unstable, most of all where that element is among its competing phases.", "r²SCAN can give a metal moments that are too large, or that the real one lacks, and can choose the wrong order."], "values": {"mean_charges_e": {"Ti": 1.47, "Co": 0.0, "B": -0.49}, "charges_of_unlike_sites_e": {"Co1": 0.28, "Co2": -0.06, "Co3": 0.01}, "mean_basin_volumes_Å3": {"Ti": 9.1, "Co": 10.5, "B": 7.4}}, "structure": {"cell": {"a": 10.417}, "sites": [["Ti", "8c", 0.25, 0.25, 0.25], ["Co", "4a", 0, 0, 0], ["Co", "32f", 0.3823, 0.3823, 0.3823], ["Co", "48h", 0, 0.1715, 0.1715], ["B", "24e", 0.2747, 0, 0]], "relaxed_in": "r²SCAN", "starting_structure": "a calculated one from the Materials Project"}, "ground_state": {"method": "r²SCAN", "program": "our DFT code", "energy_above_hull_meV_per_atom": 50, "magnetic_order": "ferromagnetic"}, "run_times": {"this_property": ["Our DFT code, r²SCAN single point with Bader charges (29 atoms, 7×7×7 k-mesh, spin-polarised): 71 s on 16 vCPUs (AMD EPYC)."]}}